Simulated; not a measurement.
{"formula": "V3S", "space_group": "I-42m", "property": "surface energy and work function", "of": {"face": "(1 0 0)", "terminations": ["V, with 2 V at 0.54 Å beneath it as cut", "2 V, with V2S2 at 0.86 Å beneath it as cut"]}, "method": {"name": "r²SCAN on a slab", "program": "dft", "known_error": "In our r²SCAN tests, work functions were 0.2 eV too low on average and up to 0.7 (37 faces of 16 crystals), and five elements' mean surface energies within 21% of measurement; compounds' are untested."}, "notes": ["The surface stress is rough: in our test on one face of a metal, it went from 0.8 to 1.9 N/m with the mesh and the thickness.", "The cut breaks 49.4 V–V (2.67 to 3.07 Å) and 18.8 V–S (2.32 to 2.40 Å) bonds per nm², for the two new faces together.", "The slab's two sides differ, so its energy and stress are their means, and any pair of numbers is in the order of the terminations.", "The slab is bare and stoichiometric. A learned potential (PET-OMat) chose its cut and starting positions, from which r²SCAN relaxed it, with its middle held. A reconstruction may have been missed, and no other thickness was tried.", "The remaining notes are on the crystal's structure and ground state.", "A real form can lie above another if it is made at high pressure or temperature. DFT can also misrank two forms, as r²SCAN puts rutile above anatase, and hcp Co above bcc."], "structure": {"cell": {"a": 9.399, "c": 4.523}, "sites": [["V", "8f", 0.3578, 0, 0], ["V", "8i", 0.0914, 0.0914, 0.2381], ["V", "8i", 0.2001, 0.2001, 0.7403], ["S", "8g", 0.2882, 0, 0.5]], "relaxed_in": "r²SCAN", "starting_structure": "a measured one from the Crystallography Open Database", "slab": {"atoms": 48, "thickness_A": 14.1, "surface_cell": {"a": 4.52, "b": 9.4, "gamma": 90.0}}}, "values": {"mean_surface_energy_J_per_m2": 2.36, "work_function_eV": [3.5, 3.51], "mean_tensile_surface_stress_averaged_over_directions_N_per_m": 0.7, "outer_atoms_move_out_from_slab_middle_A": [{"V": -0.3}, {"V": -0.17}]}, "ground_state": {"method": "r²SCAN", "program": "dft", "energy_above_hull_meV_per_atom": 43, "magnetic_order": "none"}, "notes_on_the_results": {"notes": ["The remaining notes are on the crystal's structure and ground state.", "Another structure of this formula, one from the Materials Project in space group P4_2/nbc, lies 12 meV per atom below the crystal."]}, "run_times": {"this_property": ["The learned potential PET-OMat, first guess at the structure, which DFT may not use (16 atoms): 14 s on 4 vCPUs (AMD EPYC).", "The learned potential PET-OMat, screening and relaxations of candidate slabs, 3 runs (at most 112 atoms): from 3.5 min (1 face) to 7.2 min (13 faces) on 16 vCPUs (AMD EPYC), summing to 15 min.", "r²SCAN relaxation in a fixed cell, 5 runs (cell with vacuum): from 83 s (32 atoms, 64 k-points, 6 steps) to 12 min (96 atoms, 16 k-points, 12 steps) on 16 vCPUs (AMD EPYC), summing to 33 min.", "r²SCAN single point, 10 runs: from 56 s (16 atoms, 1,024 k-points) to 4.3 min (96 atoms, 36 k-points, cell with vacuum) on 16 vCPUs (AMD EPYC), summing to 20 min.", "Together these used 18 vCPU-hours.", "These runs were for 5 cuts of its faces together."]}}